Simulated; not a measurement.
{"formula": "CsPdCl3", "space_group": "Ibam", "property": "Bader charges", "method": {"name": "r²SCAN+rVV10, with Bader's analysis of the density", "program": "our DFT code", "known_error": "In our tests on over 100 crystals, our DFT code's and VASP's mean charges of an element differed by 0.01 e in the median, and by about 0.3 e at most, in perchlorates, where our DFT code's match a calculation with all the electrons."}, "notes": ["Sites are numbered by element in the order of the structure's list, and are given only where an element's atoms differ by 0.05 e or more.", "A Bader charge is not an oxidation state: in a salt it's usually smaller, and in an alloy it also counts how the atoms share the space.", "Our own script averages the atoms' charges, and gives any maximum of the density on a bond between two like atoms of a non-metal or metalloid to those atoms.", "The remaining notes are on the crystal's structure and ground state.", "In our tests on compounds of Rh, Ir, Pd, Pt or Au with oxygen or a halogen, the gap in r²SCAN+rVV10 was typically 30 to 50% narrower than HSE06's, which may itself be too wide."], "values": {"mean_charges_e": {"Cs": 0.87, "Pd": 0.67, "Cl": -0.52}, "charges_of_unlike_sites_e": {"Cl1": -0.44, "Cl2": -0.55, "Cl3": -0.56}, "mean_basin_volumes_Å3": {"Cs": 36.0, "Pd": 22.0, "Cl": 30.1}}, "structure": {"cell": {"a": 10.597, "b": 13.689, "c": 8.204}, "sites": [["Cs", "8g", 0, 0.1767, 0.25], ["Pd", "8j", 0.1462, 0.4487, 0], ["Cl", "8j", 0.062, 0.6064, 0], ["Cl", "8j", 0.1522, 0.0065, 0], ["Cl", "8j", 0.2215, 0.292, 0]], "relaxed_in": "r²SCAN+rVV10", "starting_structure": "a calculated one from the Materials Project"}, "ground_state": {"method": "r²SCAN+rVV10", "program": "our DFT code", "energy_above_hull_meV_per_atom": 48, "magnetic_order": "none"}, "notes_on_the_results": {"notes": ["The remaining notes are on the crystal's structure and ground state.", "The crystal lies 48 meV per atom above another structure of this formula, one from the Materials Project in space group Pm-3m."]}, "run_times": {"this_property": ["Our DFT code, r²SCAN+rVV10 single point with Bader charges (20 atoms, 72 k-points): 16 s on 16 vCPUs (AMD EPYC)."]}}